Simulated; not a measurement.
{"formula": "PrAlO3", "space_group": "R-3c", "property": "the elastic constants, and the bulk, shear and Young's moduli", "method": {"name": "small strains, starting from the crystal as relaxed in r²SCAN", "program": "VASP 6.6.1", "run_in": "r²SCAN", "as_run": ["VASP strained the relaxed crystal, in r²SCAN."], "in_general": "The cell is strained slightly along each independent direction, its atoms are relaxed, and the elastic constants are read from the stresses, in the ground state's own method and magnetic order. The moduli are Hill's means for a dense polycrystal at 0 K. They say how a perfect crystal gives at first, and nothing of when it yields or breaks. Our DFT code, VASP or ABINIT gives the forces and stresses, and our own scripts fit the constants to them. Outside our DFT code they also relax the atoms, and they correct VASP's stress for its cutoff.", "caveats": ["Our PAW files hold the 4f electrons of Pr in the core, as those of a trivalent ion, so its 4f moments and levels are left out unless a method treats that shell by name."]}, "notes": ["VASP strained the relaxed crystal, in r²SCAN."], "values": {"bulk_modulus_in_GPa": 206, "shear_modulus_in_GPa": 127, "Young's_modulus_in_GPa": 316}, "structure": {"cell": {"a": 5.348, "c": 12.984}, "sites": [["Pr", "6a", 0, 0, 0.25], ["Al", "6b", 0, 0, 0], ["O", "18e", 0.4575, 0, 0.25]], "relaxed_in": "r²SCAN", "starting_structure": "a calculated one from the Materials Project"}, "notes_on_the_results": {"notes": ["Elastic constants in GPa (atoms relaxed under strains of about 1%, x along a and y in the plane of a and b): C₁₁ = 376, C₁₂ = 137, C₁₃ = 97.8, C₃₃ = 434, C₄₄ = 130, C₁₄ = 36.6.", "A polycrystal, by Hill's mean: bulk modulus 206 GPa, shear modulus 127 GPa, Young's modulus 316 GPa, Poisson's ratio 0.24."]}, "run_times": {"this_calculation": ["The learned potential PET-OMat, finite-difference Hessian to precondition DFT's relaxation, 5 runs (10 atoms): 11 to 13 s each on 4 vCPUs (AMD EPYC), summing to 61 s.", "VASP, r²SCAN relaxation in a fixed cell for the elastic constants, 5 runs (10 atoms, 6×6×6 k-mesh): from 91 s (2 steps) to 4.9 min (4 steps) on 16 vCPUs, summing to 18 min.", "Together these used 4.8 vCPU-hours."]}}